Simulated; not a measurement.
{"material": "amorphous La₀.₉Y₀.₁O₁.₅ on 4H-SiC", "family": "amorphous insulators on GaN and silicon carbide", "design": {"channel": "4H-SiC", "host": "La", "guest": "Y", "share": 0.1, "nitrogen": 0}, "what": "one periodic stack of partly crystallised La₀.₉Y₀.₁O₁.₅ and 4H-SiC(0001), with two interfaces", "formula": "La31Y3C120H24O63Si120", "method": "Quenched from the melt with the learned potential PET-MAD, and partly relaxed in r²SCAN with the channel's inner planes held. The barriers use this stack's line-up, HSE06 edges for the channel, and dielectric-dependent PBE0 edges for the vibrating glass. The channel is two mirrored halves, whose backs are capped with hydrogen and face each other across a gap.", "check_against_measurements": {"summary": "Barriers for holes were compared with 18 photoemission values from three groups, mostly of simple oxides on GaN. A change of insulator within one group's values was 0.63 eV off, against 1.03 eV for predicting no change, but among the metal oxides alone it was hardly better than predicting no change. Barriers for electrons failed the same check (1.6 eV off, no better than no change), and oxynitrides, the interface's own dipole and the other properties are unchecked.", "properties": {"barrier for holes": {"bar": "missed, with an error in a change of 0.63 eV, where 0.5 was allowed and predicting no change gives 1.03", "least_change_taken_as_resolved": "0.65 eV"}}, "failed": {"barrier for electrons": "an error in a change of 1.63 eV, against a bar of 0.50 and 1.60 for predicting no change"}}, "known_limit": "Against 12 measured cases on GaN and SiC, ten of this method's conduction edges were within about 0.8 eV, as often high as low. MgO's was about 3 eV too low, and that of an oxide of Al and Ti 1.5 eV too high. So a change in the barrier for electrons between insulators was no better than predicting none.", "caveats": ["By our own rule, a cell is partly crystallised if its cations' strongest Bragg peak is over half a perfect crystal's. Glassy ones have 0.15 to 0.4 of it, and some lie between.", "The hybrid's gaps of these glasses can miss those of real films by about 2 eV either way. Silica's is 9.9 eV against a measured 8.9 (Afanas'ev and Stesmans, 2000), and MgO's barriers on GaN are 2.3 eV for holes and 0.1 for electrons, against a measured 1.2 and 2.8 (Supardan and colleagues, 2019)."], "caution": "Some of these results are doubtful; see the notes after them.", "quench_ps": 13.8, "partly_crystallised": true, "strongest_bragg_peak_of_the_cations": 0.627, "barriers_ev": {"electrons": 0.492, "holes": 1.495}, "r2scan_gap_at_one_k_point_ev": 1.761, "largest_force_left_ev_angstrom": 0.184, "structure_from_learned_potential": {"lattice_angstrom": [[9.228, 5.328, 0.0], [-9.228, 5.328, 0.0], [0.0, 0.0, 46.262]], "sites_fractional": [["Si", 0.0044, 0.4967, 0.5925], ["Si", 0.167, 0.8315, 0.5925], ["Si", 0.0011, 0.002, 0.5951], ["Si", 0.1735, 0.336, 0.5922], ["Si", 0.3327, 0.6666, 0.5883], ["Si", 0.3324, 0.1671, 0.5928], ["Si", 0.5028, 0.5056, 0.5929], ["Si", 0.6596, 0.8317, 0.5922], ["Si", 0.4975, 0.0018, 0.5922], ["Si", 0.6658, 0.3355, 0.5955], ["Si", 0.8335, 0.6699, 0.5942], ["Si", 0.8327, 0.1653, 0.5934], ["C", 0.1648, 0.6657, 0.5777], ["C", 0.3315, 0.0001, 0.5786], ["C", 0.1659, 0.1657, 0.579], ["C", 0.3363, 0.5019, 0.5776], ["C", 0.4984, 0.8366, 0.5774], ["C", 0.5007, 0.3353, 0.5797], ["C", 0.6685, 0.6693, 0.5787], ["C", 0.8323, 0.9984, 0.5799], ["C", 0.6667, 0.169, 0.58], ["C", 0.8348, 0.5008, 0.5807], ["C", 0.0009, 0.8352, 0.58], ["C", 0.0014, 0.3302, 0.5788], ["Si", 0.1662, 0.6665, 0.5374], ["Si", 0.3329, 0.0001, 0.5381], ["Si", 0.166, 0.1659, 0.5383], ["Si", 0.3339, 0.5002, 0.5374], ["Si", 0.4997, 0.8339, 0.5372], ["Si", 0.5004, 0.3337, 0.5387], ["Si", 0.6674, 0.6671, 0.5382], ["Si", 0.8336, 0.9997, 0.5387], ["Si", 0.6667, 0.1675, 0.5387], ["Si", 0.8331, 0.5, 0.5391], ["Si", 0.9999, 0.8339, 0.5388], ["Si", 0.9999, 0.3323, 0.5382], ["C", 0.1667, 0.5, 0.5245], ["C", 0.3333, 0.8333, 0.5245], ["C", 0.1667, 1.0, 0.5245], ["C", 0.3333, 0.3333, 0.5245], ["C", 0.5, 0.6667, 0.5245], ["C", 0.5, 0.1667, 0.5245], ["C", 0.6667, 0.5, 0.5245], ["C", 0.8333, 0.8333, 0.5245], ["C", 0.6667, 1.0, 0.5245], ["C", 0.8333, 0.3333, 0.5245], ["C", 0.0, 0.6667, 0.5245], ["C", 0.0, 0.1667, 0.5245], ["Si", 0.1667, 0.5, 0.4835], ["Si", 0.3333, 0.8333, 0.4835], ["Si", 0.1667, 1.0, 0.4835], ["Si", 0.3333, 0.3333, 0.4835], ["Si", 0.5, 0.6667, 0.4835], ["Si", 0.5, 0.1667, 0.4835], ["Si", 0.6667, 0.5, 0.4835], ["Si", 0.8333, 0.8333, 0.4835], ["Si", 0.6667, 1.0, 0.4835], ["Si", 0.8333, 0.3333, 0.4835], ["Si", 0.0, 0.6667, 0.4835], ["Si", 0.0, 0.1667, 0.4835], ["C", 0.1667, 0.6667, 0.4699], ["C", 0.3333, 0.0, 0.4699], ["C", 0.1667, 0.1667, 0.4699], ["C", 0.3333, 0.5, 0.4699], ["C", 0.5, 0.8333, 0.4699], ["C", 0.5, 0.3333, 0.4699], ["C", 0.6667, 0.6667, 0.4699], ["C", 0.8333, 0.0, 0.4699], ["C", 0.6667, 0.1667, 0.4699], ["C", 0.8333, 0.5, 0.4699], ["C", 0.0, 0.8333, 0.4699], ["C", 0.0, 0.3333, 0.4699], ["Si", 0.1667, 0.6667, 0.4291], ["Si", 0.3333, 0.0, 0.4291], ["Si", 0.1667, 0.1667, 0.4291], ["Si", 0.3333, 0.5, 0.4291], ["Si", 0.5, 0.8333, 0.4291], ["Si", 0.5, 0.3333, 0.4291], ["Si", 0.6667, 0.6667, 0.4291], ["Si", 0.8333, 0.0, 0.4291], ["Si", 0.6667, 0.1667, 0.4291], ["Si", 0.8333, 0.5, 0.4291], ["Si", 0.0, 0.8333, 0.4291], ["Si", 0.0, 0.3333, 0.4291], ["C", 1.0, 0.5, 0.4156], ["C", 0.1667, 0.8333, 0.4156], ["C", 0.0, 0.0, 0.4156], ["C", 0.1667, 0.3333, 0.4156], ["C", 0.3333, 0.6667, 0.4156], ["C", 0.3333, 0.1667, 0.4156], ["C", 0.5, 0.5, 0.4156], ["C", 0.6667, 0.8333, 0.4156], ["C", 0.5, 1.0, 0.4156], ["C", 0.6667, 0.3333, 0.4156], ["C", 0.8333, 0.6667, 0.4156], ["C", 0.8333, 0.1667, 0.4156], ["Si", 1.0, 0.5, 0.3747], ["Si", 0.1667, 0.8333, 0.3747], ["Si", 0.0, 0.0, 0.3747], ["Si", 0.1667, 0.3333, 0.3747], ["Si", 0.3333, 0.6667, 0.3747], ["Si", 0.3333, 0.1667, 0.3747], ["Si", 0.5, 0.5, 0.3747], ["Si", 0.6667, 0.8333, 0.3747], ["Si", 0.5, 1.0, 0.3747], ["Si", 0.6667, 0.3333, 0.3747], ["Si", 0.8333, 0.6667, 0.3747], ["Si", 0.8333, 0.1667, 0.3747], ["C", 0.1667, 0.6667, 0.361], ["C", 0.3333, 0.0, 0.361], ["C", 0.1667, 0.1667, 0.361], ["C", 0.3333, 0.5, 0.361], ["C", 0.5, 0.8333, 0.361], ["C", 0.5, 0.3333, 0.361], ["C", 0.6667, 0.6667, 0.361], ["C", 0.8333, 0.0, 0.361], ["C", 0.6667, 0.1667, 0.361], ["C", 0.8333, 0.5, 0.361], ["C", 0.0, 0.8333, 0.361], ["C", 0.0, 0.3333, 0.361], ["H", 0.1667, 0.6667, 0.3379], ["H", 0.3333, 0.0, 0.3379], ["H", 0.1667, 0.1667, 0.3379], ["H", 0.3333, 0.5, 0.3379], ["H", 0.5, 0.8333, 0.3379], ["H", 0.5, 0.3333, 0.3379], ["H", 0.6667, 0.6667, 0.3379], ["H", 0.8333, 0.0, 0.3379], ["H", 0.6667, 0.1667, 0.3379], ["H", 0.8333, 0.5, 0.3379], ["H", 0.0, 0.8333, 0.3379], ["H", 0.0, 0.3333, 0.3379], ["Si", 0.9951, 0.5047, 0.9998], ["Si", 0.1654, 0.8335, 0.0037], ["Si", 0.0034, 1.0, 0.0006], ["Si", 0.1682, 0.3315, 0.9997], ["Si", 0.3256, 0.662, 0.9992], ["Si", 0.3345, 0.168, 0.9999], ["Si", 0.5007, 0.505, 0.9988], ["Si", 0.6656, 0.8345, 0.9999], ["Si", 0.4954, 0.9959, 0.9983], ["Si", 0.6677, 0.3393, 0.9997], ["Si", 0.8337, 0.671, 0.9999], ["Si", 0.8349, 0.1686, 0.998], ["C", 0.1643, 0.6662, 0.0143], ["C", 0.3342, 0.0019, 0.0139], ["C", 0.1682, 0.167, 0.0141], ["C", 0.3325, 0.5001, 0.0134], ["C", 0.4955, 0.8306, 0.0128], ["C", 0.4995, 0.3364, 0.0131], ["C", 0.6665, 0.6688, 0.0136], ["C", 0.8347, 0.0021, 0.013], ["C", 0.6652, 0.1665, 0.0119], ["C", 0.8317, 0.5036, 0.0143], ["C", 0.9992, 0.8336, 0.015], ["C", 0.0005, 0.3364, 0.0123], ["Si", 0.1663, 0.6664, 0.0548], ["Si", 0.3337, 0.0003, 0.0546], ["Si", 0.1671, 0.167, 0.0545], ["Si", 0.3335, 0.5001, 0.0541], ["Si", 0.4991, 0.8328, 0.0539], ["Si", 0.4999, 0.3341, 0.054], ["Si", 0.6664, 0.6667, 0.0542], ["Si", 0.8335, 0.0007, 0.054], ["Si", 0.6664, 0.1664, 0.0535], ["Si", 0.8329, 0.5005, 0.0545], ["Si", 0.9998, 0.8332, 0.0552], ["Si", 0.9999, 0.3337, 0.0537], ["C", 0.1667, 0.5, 0.0679], ["C", 0.3333, 0.8333, 0.0679], ["C", 0.1667, 1.0, 0.0679], ["C", 0.3333, 0.3333, 0.0679], ["C", 0.5, 0.6667, 0.0679], ["C", 0.5, 0.1667, 0.0679], ["C", 0.6667, 0.5, 0.0679], ["C", 0.8333, 0.8333, 0.0679], ["C", 0.6667, 1.0, 0.0679], ["C", 0.8333, 0.3333, 0.0679], ["C", 0.0, 0.6667, 0.0679], ["C", 0.0, 0.1667, 0.0679], ["Si", 0.1667, 0.5, 0.1089], ["Si", 0.3333, 0.8333, 0.1089], ["Si", 0.1667, 1.0, 0.1089], ["Si", 0.3333, 0.3333, 0.1089], ["Si", 0.5, 0.6667, 0.1089], ["Si", 0.5, 0.1667, 0.1089], ["Si", 0.6667, 0.5, 0.1089], ["Si", 0.8333, 0.8333, 0.1089], ["Si", 0.6667, 1.0, 0.1089], ["Si", 0.8333, 0.3333, 0.1089], ["Si", 0.0, 0.6667, 0.1089], ["Si", 0.0, 0.1667, 0.1089], ["C", 0.1667, 0.6667, 0.1225], ["C", 0.3333, 0.0, 0.1225], ["C", 0.1667, 0.1667, 0.1225], ["C", 0.3333, 0.5, 0.1225], ["C", 0.5, 0.8333, 0.1225], ["C", 0.5, 0.3333, 0.1225], ["C", 0.6667, 0.6667, 0.1225], ["C", 0.8333, 0.0, 0.1225], ["C", 0.6667, 0.1667, 0.1225], ["C", 0.8333, 0.5, 0.1225], ["C", 0.0, 0.8333, 0.1225], ["C", 0.0, 0.3333, 0.1225], ["Si", 0.1667, 0.6667, 0.1633], ["Si", 0.3333, 0.0, 0.1633], ["Si", 0.1667, 0.1667, 0.1633], ["Si", 0.3333, 0.5, 0.1633], ["Si", 0.5, 0.8333, 0.1633], ["Si", 0.5, 0.3333, 0.1633], ["Si", 0.6667, 0.6667, 0.1633], ["Si", 0.8333, 0.0, 0.1633], ["Si", 0.6667, 0.1667, 0.1633], ["Si", 0.8333, 0.5, 0.1633], ["Si", 0.0, 0.8333, 0.1633], ["Si", 0.0, 0.3333, 0.1633], ["C", 1.0, 0.5, 0.1768], ["C", 0.1667, 0.8333, 0.1768], ["C", 0.0, 0.0, 0.1768], ["C", 0.1667, 0.3333, 0.1768], ["C", 0.3333, 0.6667, 0.1768], ["C", 0.3333, 0.1667, 0.1768], ["C", 0.5, 0.5, 0.1768], ["C", 0.6667, 0.8333, 0.1768], ["C", 0.5, 1.0, 0.1768], ["C", 0.6667, 0.3333, 0.1768], ["C", 0.8333, 0.6667, 0.1768], ["C", 0.8333, 0.1667, 0.1768], ["Si", 1.0, 0.5, 0.2177], ["Si", 0.1667, 0.8333, 0.2177], ["Si", 0.0, 0.0, 0.2177], ["Si", 0.1667, 0.3333, 0.2177], ["Si", 0.3333, 0.6667, 0.2177], ["Si", 0.3333, 0.1667, 0.2177], ["Si", 0.5, 0.5, 0.2177], ["Si", 0.6667, 0.8333, 0.2177], ["Si", 0.5, 1.0, 0.2177], ["Si", 0.6667, 0.3333, 0.2177], ["Si", 0.8333, 0.6667, 0.2177], ["Si", 0.8333, 0.1667, 0.2177], ["C", 0.1667, 0.6667, 0.2313], ["C", 0.3333, 0.0, 0.2313], ["C", 0.1667, 0.1667, 0.2313], ["C", 0.3333, 0.5, 0.2313], ["C", 0.5, 0.8333, 0.2313], ["C", 0.5, 0.3333, 0.2313], ["C", 0.6667, 0.6667, 0.2313], ["C", 0.8333, 0.0, 0.2313], ["C", 0.6667, 0.1667, 0.2313], ["C", 0.8333, 0.5, 0.2313], ["C", 0.0, 0.8333, 0.2313], ["C", 0.0, 0.3333, 0.2313], ["H", 0.1667, 0.6667, 0.2545], ["H", 0.3333, 0.0, 0.2545], ["H", 0.1667, 0.1667, 0.2545], ["H", 0.3333, 0.5, 0.2545], ["H", 0.5, 0.8333, 0.2545], ["H", 0.5, 0.3333, 0.2545], ["H", 0.6667, 0.6667, 0.2545], ["H", 0.8333, 0.0, 0.2545], ["H", 0.6667, 0.1667, 0.2545], ["H", 0.8333, 0.5, 0.2545], ["H", 0.0, 0.8333, 0.2545], ["H", 0.0, 0.3333, 0.2545], ["La", 0.9607, 0.6007, 0.6607], ["O", 0.6453, 0.9881, 0.9098], ["O", 0.0494, 0.5545, 0.8462], ["O", 0.1742, 0.7479, 0.7854], ["Y", 0.1015, 0.4403, 0.938], ["La", 0.2405, 0.992, 0.7923], ["O", 0.0275, 0.4947, 0.6271], ["O", 0.2901, 0.4844, 0.9094], ["La", 0.9405, 0.5559, 0.799], ["La", 0.034, 0.2607, 0.6609], ["O", 0.4994, 0.5137, 0.9635], ["La", 0.0439, 0.0656, 0.7278], ["La", 0.1723, 0.7498, 0.7301], ["O", 0.4604, 0.0064, 0.7699], ["O", 0.6271, 0.8224, 0.6265], ["O", 0.4798, 0.9849, 0.9632], ["O", 0.3081, 0.0406, 0.892], ["O", 0.4376, 0.1319, 0.6818], ["La", 0.4119, 0.7478, 0.7896], ["O", 0.9034, 0.3741, 0.6826], ["La", 0.6604, 0.1523, 0.6652], ["La", 0.8959, 0.3289, 0.7312], ["O", 0.845, 0.6878, 0.9651], ["O", 0.3857, 0.7548, 0.8756], ["La", 0.1918, 0.8019, 0.8639], ["La", 0.3807, 0.4817, 0.7333], ["O", 0.594, 0.3495, 0.9072], ["La", 0.1768, 0.9434, 0.936], ["O", 0.6599, 0.3347, 0.6311], ["O", 0.2987, 0.644, 0.9642], ["O", 0.0547, 0.7396, 0.9074], ["O", 0.8346, 0.679, 0.6296], ["La", 0.8499, 0.9746, 0.9307], ["O", 0.1741, 0.3243, 0.9645], ["O", 0.0848, 0.0859, 0.91], ["La", 0.0999, 0.2912, 0.793], ["O", 0.1086, 0.3163, 0.7414], ["Y", 0.3862, 0.7869, 0.6493], ["La", 0.4602, 0.1753, 0.7317], ["La", 0.3811, 0.3394, 0.9302], ["O", 0.5383, 0.6609, 0.8357], ["O", 0.5411, 0.6356, 0.7669], ["La", 0.1973, 0.9905, 0.6638], ["O", 0.1724, 0.8196, 0.6277], ["O", 0.5589, 0.9069, 0.6787], ["O", 0.329, 0.1621, 0.6279], ["La", 0.4585, 0.3563, 0.662], ["O", 0.8914, 0.3144, 0.7862], ["O", 0.3595, 0.7032, 0.7391], ["O", 0.5568, 0.4165, 0.7144], ["O", 0.9902, 0.5188, 0.9649], ["La", 0.7616, 0.6454, 0.7317], ["Y", 0.9125, 0.3361, 0.8634], ["O", 0.0159, 0.9909, 0.9661], ["O", 0.672, 0.3682, 0.8215], ["La", 0.8251, 0.5546, 0.9269], ["O", 0.5062, 0.5182, 0.6275], ["O", 0.3793, 0.3034, 0.7688], ["O", 0.8166, 0.8862, 0.7478], ["O", 0.8323, 0.1623, 0.6287], ["O", 0.8399, 0.1704, 0.9625], ["La", 0.3086, 0.514, 0.857], ["La", 0.5327, 0.4763, 0.8046], ["O", 0.1998, 0.3474, 0.6265], ["O", 0.6757, 0.3566, 0.965], ["O", 0.6607, 0.9348, 0.8079], ["La", 0.6116, 0.8926, 0.7254], ["O", 0.6657, 0.1489, 0.7223], ["O", 0.0589, 0.8951, 0.8345], ["O", 0.2101, 0.748, 0.6802], ["La", 0.4829, 0.741, 0.9288], ["La", 0.65, 0.1752, 0.9329], ["O", 0.9487, 0.7918, 0.693], ["O", 0.8749, 0.0605, 0.6928], ["O", 0.3622, 0.3156, 0.8497], ["O", 0.7887, 0.6393, 0.7863], ["O", 0.0545, 0.06, 0.7833], ["La", 0.6476, 0.1445, 0.8024], ["O", 0.2812, 0.5097, 0.8051], ["O", 0.4868, 0.9936, 0.6275], ["O", 0.9073, 0.3684, 0.9092], ["La", 0.1379, 0.1049, 0.8633], ["O", 0.6929, 0.7699, 0.9023], ["O", 0.6133, 0.696, 0.702], ["La", 0.7769, 0.8402, 0.6631], ["O", 0.3359, 0.1623, 0.9646], ["O", 0.2097, 0.9822, 0.7364], ["La", 0.8317, 0.8655, 0.7974], ["O", 0.6636, 0.8371, 0.965], ["O", 0.3917, 0.0171, 0.8311], ["La", 0.5144, 0.2186, 0.8629], ["O", 0.7018, 0.1502, 0.8543], ["O", 0.0582, 0.2655, 0.8481], ["O", 0.2166, 0.2177, 0.6874], ["O", 0.9372, 0.5593, 0.7426], ["La", 0.626, 0.8844, 0.8624], ["O", 0.004, 0.0063, 0.6308]]}, "structure_after_r2scan": {"lattice_angstrom": [[9.228, 5.328, 0.0], [-9.228, 5.328, 0.0], [0.0, 0.0, 46.262]], "sites_fractional": [["Si", 0.0028, 0.4945, 0.5919], ["Si", 0.1662, 0.8328, 0.5926], ["Si", 0.0026, 0.002, 0.5947], ["Si", 0.171, 0.3347, 0.5915], ["Si", 0.3313, 0.6648, 0.5825], ["Si", 0.3334, 0.1679, 0.5929], ["Si", 0.5031, 0.5056, 0.5932], ["Si", 0.6635, 0.831, 0.5925], ["Si", 0.4965, 0.001, 0.5928], ["Si", 0.6662, 0.3347, 0.595], ["Si", 0.8351, 0.6678, 0.5944], ["Si", 0.8342, 0.1646, 0.593], ["C", 0.1648, 0.666, 0.5777], ["C", 0.3322, 0.0002, 0.5789], ["C", 0.167, 0.1661, 0.5789], ["C", 0.3359, 0.5008, 0.5773], ["C", 0.4989, 0.8348, 0.5782], ["C", 0.501, 0.3359, 0.5799], ["C", 0.6693, 0.6681, 0.5791], ["C", 0.8328, 0.9976, 0.5798], ["C", 0.6662, 0.167, 0.5802], ["C", 0.8348, 0.4997, 0.5804], ["C", 0.0005, 0.8344, 0.5798], ["C", 0.0008, 0.3296, 0.5782], ["Si", 0.1654, 0.6667, 0.5367], ["Si", 0.333, 0.0007, 0.5383], ["Si", 0.1659, 0.1656, 0.5384], ["Si", 0.3339, 0.4992, 0.5366], ["Si", 0.5004, 0.8343, 0.5368], ["Si", 0.5008, 0.334, 0.5388], ["Si", 0.6682, 0.6669, 0.5384], ["Si", 0.8341, 0.9993, 0.5387], ["Si", 0.6664, 0.1674, 0.5388], ["Si", 0.8327, 0.4994, 0.539], ["Si", 0.9998, 0.8341, 0.5388], ["Si", 0.9992, 0.3316, 0.538], ["C", 0.1667, 0.5, 0.5245], ["C", 0.3333, 0.8333, 0.5245], ["C", 0.1667, 1.0, 0.5245], ["C", 0.3333, 0.3333, 0.5245], ["C", 0.5, 0.6667, 0.5245], ["C", 0.5, 0.1667, 0.5245], ["C", 0.6667, 0.5, 0.5245], ["C", 0.8333, 0.8333, 0.5245], ["C", 0.6667, 1.0, 0.5245], ["C", 0.8333, 0.3333, 0.5245], ["C", 0.0, 0.6667, 0.5245], ["C", 0.0, 0.1667, 0.5245], ["Si", 0.1667, 0.5, 0.4835], ["Si", 0.3333, 0.8333, 0.4835], ["Si", 0.1667, 1.0, 0.4835], ["Si", 0.3333, 0.3333, 0.4835], ["Si", 0.5, 0.6667, 0.4835], ["Si", 0.5, 0.1667, 0.4835], ["Si", 0.6667, 0.5, 0.4835], ["Si", 0.8333, 0.8333, 0.4835], ["Si", 0.6667, 1.0, 0.4835], ["Si", 0.8333, 0.3333, 0.4835], ["Si", 0.0, 0.6667, 0.4835], ["Si", 0.0, 0.1667, 0.4835], ["C", 0.1667, 0.6667, 0.4699], ["C", 0.3333, 0.0, 0.4699], ["C", 0.1667, 0.1667, 0.4699], ["C", 0.3333, 0.5, 0.4699], ["C", 0.5, 0.8333, 0.4699], ["C", 0.5, 0.3333, 0.4699], ["C", 0.6667, 0.6667, 0.4699], ["C", 0.8333, 0.0, 0.4699], ["C", 0.6667, 0.1667, 0.4699], ["C", 0.8333, 0.5, 0.4699], ["C", 0.0, 0.8333, 0.4699], ["C", 0.0, 0.3333, 0.4699], ["Si", 0.1667, 0.6667, 0.4291], ["Si", 0.3333, 0.0, 0.4291], ["Si", 0.1667, 0.1667, 0.4291], ["Si", 0.3333, 0.5, 0.4291], ["Si", 0.5, 0.8333, 0.4291], ["Si", 0.5, 0.3333, 0.4291], ["Si", 0.6667, 0.6667, 0.4291], ["Si", 0.8333, 0.0, 0.4291], ["Si", 0.6667, 0.1667, 0.4291], ["Si", 0.8333, 0.5, 0.4291], ["Si", 0.0, 0.8333, 0.4291], ["Si", 0.0, 0.3333, 0.4291], ["C", 1.0, 0.5, 0.4156], ["C", 0.1667, 0.8333, 0.4156], ["C", 0.0, 0.0, 0.4156], ["C", 0.1667, 0.3333, 0.4156], ["C", 0.3333, 0.6667, 0.4156], ["C", 0.3333, 0.1667, 0.4156], ["C", 0.5, 0.5, 0.4156], ["C", 0.6667, 0.8333, 0.4156], ["C", 0.5, 1.0, 0.4156], ["C", 0.6667, 0.3333, 0.4156], ["C", 0.8333, 0.6667, 0.4156], ["C", 0.8333, 0.1667, 0.4156], ["Si", 1.0, 0.5, 0.3747], ["Si", 0.1667, 0.8333, 0.3747], ["Si", 0.0, 0.0, 0.3747], ["Si", 0.1667, 0.3333, 0.3747], ["Si", 0.3333, 0.6667, 0.3747], ["Si", 0.3333, 0.1667, 0.3747], ["Si", 0.5, 0.5, 0.3747], ["Si", 0.6667, 0.8333, 0.3747], ["Si", 0.5, 1.0, 0.3747], ["Si", 0.6667, 0.3333, 0.3747], ["Si", 0.8333, 0.6667, 0.3747], ["Si", 0.8333, 0.1667, 0.3747], ["C", 0.1667, 0.6667, 0.361], ["C", 0.3333, 0.0, 0.361], ["C", 0.1667, 0.1667, 0.361], ["C", 0.3333, 0.5, 0.361], ["C", 0.5, 0.8333, 0.361], ["C", 0.5, 0.3333, 0.361], ["C", 0.6667, 0.6667, 0.361], ["C", 0.8333, 0.0, 0.361], ["C", 0.6667, 0.1667, 0.361], ["C", 0.8333, 0.5, 0.361], ["C", 0.0, 0.8333, 0.361], ["C", 0.0, 0.3333, 0.361], ["H", 0.1667, 0.6667, 0.3379], ["H", 0.3333, 0.0, 0.3379], ["H", 0.1667, 0.1667, 0.3379], ["H", 0.3333, 0.5, 0.3379], ["H", 0.5, 0.8333, 0.3379], ["H", 0.5, 0.3333, 0.3379], ["H", 0.6667, 0.6667, 0.3379], ["H", 0.8333, 0.0, 0.3379], ["H", 0.6667, 0.1667, 0.3379], ["H", 0.8333, 0.5, 0.3379], ["H", 0.0, 0.8333, 0.3379], ["H", 0.0, 0.3333, 0.3379], ["Si", 0.994, 0.4983, 1.0], ["Si", 0.165, 0.8317, 0.0091], ["Si", 0.007, 0.0022, 0.0001], ["Si", 0.1674, 0.3317, 0.9996], ["Si", 0.3293, 0.6626, 0.9996], ["Si", 0.3352, 0.1725, 0.9998], ["Si", 0.5007, 0.5062, 0.9997], ["Si", 0.6661, 0.833, 1.0], ["Si", 0.4964, 0.9953, 0.9973], ["Si", 0.6661, 0.3386, 0.9988], ["Si", 0.8335, 0.6689, 0.9991], ["Si", 0.8354, 0.1649, 0.9983], ["C", 0.164, 0.664, 0.0141], ["C", 0.3336, 0.0014, 0.0129], ["C", 0.1687, 0.1679, 0.0142], ["C", 0.3319, 0.4999, 0.0138], ["C", 0.4971, 0.8318, 0.0128], ["C", 0.5005, 0.337, 0.0133], ["C", 0.6685, 0.669, 0.0137], ["C", 0.8362, 0.9997, 0.0129], ["C", 0.6649, 0.166, 0.0112], ["C", 0.8318, 0.5019, 0.0136], ["C", 0.999, 0.833, 0.0147], ["C", 0.9995, 0.3334, 0.0129], ["Si", 0.166, 0.6652, 0.0554], ["Si", 0.3342, 0.001, 0.055], ["Si", 0.1671, 0.1677, 0.0544], ["Si", 0.3335, 0.4999, 0.0542], ["Si", 0.4999, 0.833, 0.0538], ["Si", 0.5001, 0.3346, 0.054], ["Si", 0.6668, 0.6665, 0.0541], ["Si", 0.8341, 0.0005, 0.0538], ["Si", 0.6666, 0.1663, 0.0531], ["Si", 0.8321, 0.4997, 0.0541], ["Si", 0.9987, 0.8329, 0.0555], ["Si", 0.9993, 0.3327, 0.0538], ["C", 0.1667, 0.5, 0.0679], ["C", 0.3333, 0.8333, 0.0679], ["C", 0.1667, 1.0, 0.0679], ["C", 0.3333, 0.3333, 0.0679], ["C", 0.5, 0.6667, 0.0679], ["C", 0.5, 0.1667, 0.0679], ["C", 0.6667, 0.5, 0.0679], ["C", 0.8333, 0.8333, 0.0679], ["C", 0.6667, 1.0, 0.0679], ["C", 0.8333, 0.3333, 0.0679], ["C", 0.0, 0.6667, 0.0679], ["C", 0.0, 0.1667, 0.0679], ["Si", 0.1667, 0.5, 0.1089], ["Si", 0.3333, 0.8333, 0.1089], ["Si", 0.1667, 1.0, 0.1089], ["Si", 0.3333, 0.3333, 0.1089], ["Si", 0.5, 0.6667, 0.1089], ["Si", 0.5, 0.1667, 0.1089], ["Si", 0.6667, 0.5, 0.1089], ["Si", 0.8333, 0.8333, 0.1089], ["Si", 0.6667, 1.0, 0.1089], ["Si", 0.8333, 0.3333, 0.1089], ["Si", 0.0, 0.6667, 0.1089], ["Si", 0.0, 0.1667, 0.1089], ["C", 0.1667, 0.6667, 0.1225], ["C", 0.3333, 0.0, 0.1225], ["C", 0.1667, 0.1667, 0.1225], ["C", 0.3333, 0.5, 0.1225], ["C", 0.5, 0.8333, 0.1225], ["C", 0.5, 0.3333, 0.1225], ["C", 0.6667, 0.6667, 0.1225], ["C", 0.8333, 0.0, 0.1225], ["C", 0.6667, 0.1667, 0.1225], ["C", 0.8333, 0.5, 0.1225], ["C", 0.0, 0.8333, 0.1225], ["C", 0.0, 0.3333, 0.1225], ["Si", 0.1667, 0.6667, 0.1633], ["Si", 0.3333, 0.0, 0.1633], ["Si", 0.1667, 0.1667, 0.1633], ["Si", 0.3333, 0.5, 0.1633], ["Si", 0.5, 0.8333, 0.1633], ["Si", 0.5, 0.3333, 0.1633], ["Si", 0.6667, 0.6667, 0.1633], ["Si", 0.8333, 0.0, 0.1633], ["Si", 0.6667, 0.1667, 0.1633], ["Si", 0.8333, 0.5, 0.1633], ["Si", 0.0, 0.8333, 0.1633], ["Si", 0.0, 0.3333, 0.1633], ["C", 1.0, 0.5, 0.1768], ["C", 0.1667, 0.8333, 0.1768], ["C", 0.0, 0.0, 0.1768], ["C", 0.1667, 0.3333, 0.1768], ["C", 0.3333, 0.6667, 0.1768], ["C", 0.3333, 0.1667, 0.1768], ["C", 0.5, 0.5, 0.1768], ["C", 0.6667, 0.8333, 0.1768], ["C", 0.5, 1.0, 0.1768], ["C", 0.6667, 0.3333, 0.1768], ["C", 0.8333, 0.6667, 0.1768], ["C", 0.8333, 0.1667, 0.1768], ["Si", 1.0, 0.5, 0.2177], ["Si", 0.1667, 0.8333, 0.2177], ["Si", 0.0, 0.0, 0.2177], ["Si", 0.1667, 0.3333, 0.2177], ["Si", 0.3333, 0.6667, 0.2177], ["Si", 0.3333, 0.1667, 0.2177], ["Si", 0.5, 0.5, 0.2177], ["Si", 0.6667, 0.8333, 0.2177], ["Si", 0.5, 1.0, 0.2177], ["Si", 0.6667, 0.3333, 0.2177], ["Si", 0.8333, 0.6667, 0.2177], ["Si", 0.8333, 0.1667, 0.2177], ["C", 0.1667, 0.6667, 0.2313], ["C", 0.3333, 0.0, 0.2313], ["C", 0.1667, 0.1667, 0.2313], ["C", 0.3333, 0.5, 0.2313], ["C", 0.5, 0.8333, 0.2313], ["C", 0.5, 0.3333, 0.2313], ["C", 0.6667, 0.6667, 0.2313], ["C", 0.8333, 0.0, 0.2313], ["C", 0.6667, 0.1667, 0.2313], ["C", 0.8333, 0.5, 0.2313], ["C", 0.0, 0.8333, 0.2313], ["C", 0.0, 0.3333, 0.2313], ["H", 0.1667, 0.6667, 0.2545], ["H", 0.3333, 0.0, 0.2545], ["H", 0.1667, 0.1667, 0.2545], ["H", 0.3333, 0.5, 0.2545], ["H", 0.5, 0.8333, 0.2545], ["H", 0.5, 0.3333, 0.2545], ["H", 0.6667, 0.6667, 0.2545], ["H", 0.8333, 0.0, 0.2545], ["H", 0.6667, 0.1667, 0.2545], ["H", 0.8333, 0.5, 0.2545], ["H", 0.0, 0.8333, 0.2545], ["H", 0.0, 0.3333, 0.2545], ["La", 0.9808, 0.6026, 0.6611], ["O", 0.6591, 0.9876, 0.9079], ["O", 0.047, 0.537, 0.8467], ["O", 0.1935, 0.743, 0.7861], ["Y", 0.1318, 0.4569, 0.9369], ["La", 0.2487, 0.9818, 0.7954], ["O", 0.0299, 0.495, 0.6261], ["O", 0.3192, 0.4861, 0.9091], ["La", 0.9625, 0.5538, 0.7987], ["La", 0.0437, 0.249, 0.6608], ["O", 0.5025, 0.5222, 0.9649], ["La", 0.0654, 0.0618, 0.7283], ["La", 0.1982, 0.7513, 0.7298], ["O", 0.4644, 0.0106, 0.7773], ["O", 0.6339, 0.8233, 0.627], ["O", 0.4771, 0.9848, 0.962], ["O", 0.3456, 0.1285, 0.902], ["O", 0.4613, 0.1401, 0.683], ["La", 0.4337, 0.7455, 0.7903], ["O", 0.9069, 0.3644, 0.6819], ["La", 0.6747, 0.1583, 0.6635], ["La", 0.9238, 0.3299, 0.731], ["O", 0.8517, 0.6879, 0.9642], ["O", 0.3967, 0.7537, 0.8683], ["La", 0.1819, 0.7704, 0.8646], ["La", 0.3963, 0.4813, 0.7329], ["O", 0.6528, 0.3692, 0.9034], ["La", 0.2042, 0.9577, 0.9363], ["O", 0.6599, 0.3327, 0.6306], ["O", 0.3035, 0.6487, 0.9648], ["O", 0.1192, 0.7194, 0.9127], ["O", 0.8383, 0.6726, 0.6298], ["La", 0.8497, 0.9465, 0.9313], ["O", 0.1697, 0.3248, 0.9647], ["O", 0.0415, 0.9642, 0.9028], ["La", 0.1336, 0.2881, 0.7932], ["O", 0.1326, 0.3149, 0.7406], ["Y", 0.4224, 0.7854, 0.6517], ["La", 0.4796, 0.178, 0.734], ["La", 0.4454, 0.3602, 0.9298], ["O", 0.5741, 0.6632, 0.8338], ["O", 0.5656, 0.6365, 0.7649], ["La", 0.222, 0.9902, 0.6643], ["O", 0.1671, 0.8169, 0.6275], ["O", 0.5713, 0.9189, 0.6812], ["O", 0.3348, 0.1645, 0.628], ["La", 0.4727, 0.3582, 0.6621], ["O", 0.9338, 0.3249, 0.7854], ["O", 0.3847, 0.7093, 0.7393], ["O", 0.5718, 0.4151, 0.7145], ["O", 0.9922, 0.5049, 0.9649], ["La", 0.7803, 0.6396, 0.7312], ["Y", 0.9321, 0.3187, 0.8639], ["O", 0.0292, 0.9924, 0.9657], ["O", 0.6798, 0.3504, 0.8172], ["La", 0.8654, 0.5562, 0.9274], ["O", 0.4994, 0.5202, 0.6279], ["O", 0.3855, 0.3023, 0.7675], ["O", 0.8422, 0.876, 0.7468], ["O", 0.8389, 0.1627, 0.6282], ["O", 0.8389, 0.1564, 0.9631], ["La", 0.3398, 0.5075, 0.8573], ["La", 0.5514, 0.4707, 0.8031], ["O", 0.1993, 0.3526, 0.6257], ["O", 0.6691, 0.3552, 0.9635], ["O", 0.6805, 0.931, 0.8046], ["La", 0.6428, 0.8911, 0.7266], ["O", 0.6907, 0.1486, 0.7367], ["O", 0.042, 0.8634, 0.8322], ["O", 0.2312, 0.733, 0.6791], ["La", 0.4838, 0.742, 0.9286], ["La", 0.6742, 0.1751, 0.9332], ["O", 0.9775, 0.8035, 0.6906], ["O", 0.8855, 0.0583, 0.6943], ["O", 0.3949, 0.3226, 0.8456], ["O", 0.8058, 0.6272, 0.784], ["O", 0.071, 0.0524, 0.7833], ["La", 0.6904, 0.1498, 0.7973], ["O", 0.3077, 0.5104, 0.8054], ["O", 0.4856, 0.9845, 0.6281], ["O", 0.9327, 0.3581, 0.9093], ["La", 0.164, 0.0887, 0.8631], ["O", 0.6722, 0.7456, 0.9032], ["O", 0.6332, 0.6965, 0.6991], ["La", 0.8003, 0.8402, 0.6624], ["O", 0.3418, 0.1719, 0.9647], ["O", 0.2362, 0.9837, 0.7341], ["La", 0.847, 0.8499, 0.7984], ["O", 0.6619, 0.8335, 0.965], ["O", 0.34, 0.0134, 0.8434], ["La", 0.5429, 0.2268, 0.8614], ["O", 0.7208, 0.1439, 0.851], ["O", 0.0861, 0.2563, 0.8492], ["O", 0.231, 0.2171, 0.6856], ["O", 0.9623, 0.5622, 0.7397], ["La", 0.6429, 0.8789, 0.8615], ["O", 0.0077, 0.0087, 0.6304]]}, "definitions": "The barrier for holes is the channel's valence edge less the insulator's, and that for electrons is the insulator's conduction edge less the channel's. By our own rule, the glass's valence edge passes over one filled level for every 20 anions, which in oxides usually puts it 0.2 to 0.7 eV under the highest, and with nitrogen can put it further. Its conduction edge passes over up to as many empty levels that are spread over fewer than ten atoms.", "notes_on_the_results": {"caveats": ["Half or more of this design's stacks partly crystallised, so its mean barriers aren't those of a wholly amorphous insulator."]}, "run_times": ["r²SCAN and HSE06 on the channel's crystal (8 atoms): 8 s on 16 vCPUs (Intel Xeon).", "melt, quench and vibrations of the glass with PET-MAD, 6 runs (95 atoms): 1,788 to 1,852 s each on 4 vCPUs (AMD EPYC).", "r²SCAN relaxation of the glass in the DFT code, 6 runs (95 atoms): 297 to 774 s each on 16 vCPUs (AMD EPYC, Intel Xeon).", "levels of the glass in the DFT code, once with HSE06 and twice with dielectric-dependent PBE0, 6 runs (95 atoms): 332 to 578 s each on 16 vCPUs (AMD EPYC, Intel Xeon).", "melt and quench of the insulator on the channel with PET-MAD, 10 runs (265 atoms): 1,187 to 1,265 s each on 16 vCPUs (AMD EPYC).", "r²SCAN relaxation of the stack in the DFT code, 10 runs (361 atoms): 265 to 736 s each on 16 vCPUs (AMD EPYC, Intel Xeon)."]}